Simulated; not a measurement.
{"series": "S in place of Al at the grain boundaries of NiAl (CsCl type)", "what_changes": "the boundary", "about": "These values are gathered from the members' own records, and the series may have further members that aren't given here. A pair of members is compared in the methods that have both. The methods disagree on it if two put it in opposite orders, each by more than any stated margin, and it's otherwise too close to tell if one is within that margin. Signs are counted likewise. A percentage is null where the mean size is within the margin. Agreement between methods doesn't show that they're right.", "quantities": [{"quantity": "segregation energy, in eV: the guest's lowest form at the boundary less its lowest in the bulk, so negative where it's bound", "methods_and_checks": ["r²SCAN relaxations, from a learned potential's search, with the other methods as single points on those structures, scaled to their own lattices. They're at 0 K, with one guest in a small periodic cell. A guest is kept to its named sort of site, in the bulk too, though it may prefer another. In our tests on 6 cases in conducting compounds, twice the area moved the lowest segregation energy by 0.03 eV on average (3% of the mean size, and at most 0.05 eV), and the change in the work of separation by 0.02 eV on average (2% of the mean size, and at most 0.03 eV). Harder searches on other potentials found a form over 0.05 eV lower, in the bulk or at the boundary, in 1 of 20 random cases, and on the faces in 1 of 20. The wider cells were of NiAl, RuAl and TiN, the searches were in those, ZrN and TaN, and neither had a silicide or an antisite. Too few measurements could be compared to pass or fail our segregation energies in conducting compounds. Against the only one, a loosely measured free energy in NiAl, r²SCAN bound the guest too strongly, by 438% of the measured size."], "members": [{"member": "Σ3 (112)[1-10] symmetric tilt boundary", "r²SCAN": -0.82, "PBEsol": -0.75, "RPBE": -0.69}, {"member": "Σ3 (111)[1-10] symmetric tilt boundary", "r²SCAN": -0.96, "PBEsol": -0.8, "RPBE": -0.71}, {"member": "Σ7 (321)[-111] symmetric tilt boundary", "r²SCAN": -1.24, "PBEsol": -1.02, "RPBE": -0.96}, {"member": "Σ5 (210)[001] symmetric tilt boundary", "r²SCAN": -1.9, "PBEsol": -1.64, "RPBE": -1.56}, {"member": "Σ9 (221)[1-10] symmetric tilt boundary", "r²SCAN": -1.67, "PBEsol": -1.45, "RPBE": -1.36}, {"member": "Σ5 (310)[001] symmetric tilt boundary", "r²SCAN": -1.66, "PBEsol": -1.47, "RPBE": -1.41}], "agreement": {"margin": 0.05, "all methods": {"on_each_member's_sign": {"agree": 6, "disagree": 0}, "on_each_pair's_order": {"agree": 13, "disagree": 0, "too_close_to_tell": 2}}, "PBEsol against r²SCAN": {"on_each_member's_sign": {"agree": 6, "disagree": 0}, "on_each_pair's_order": {"agree": 13, "disagree": 0, "too_close_to_tell": 2}, "mean_difference": 0.187, "mean_absolute_difference_as_percent_of_the_mean_size": 13.6, "mean_absolute_difference_in_changes_between_members_as_percent_of_their_mean_size": 14.6}, "RPBE against r²SCAN": {"on_each_member's_sign": {"agree": 6, "disagree": 0}, "on_each_pair's_order": {"agree": 13, "disagree": 0, "too_close_to_tell": 2}, "mean_difference": 0.26, "mean_absolute_difference_as_percent_of_the_mean_size": 18.9, "mean_absolute_difference_in_changes_between_members_as_percent_of_their_mean_size": 15.8}}}, {"quantity": "change in the ideal work of separation, in eV for each guest, when the boundary is parted into two free faces, with the guest in its lowest form on or just under either face", "methods_and_checks": ["r²SCAN relaxations, from a learned potential's search, with the other methods as single points on those structures, scaled to their own lattices. They're at 0 K, with one guest in a small periodic cell. A guest is kept to its named sort of site, in the bulk too, though it may prefer another. In our tests on 6 cases in conducting compounds, twice the area moved the lowest segregation energy by 0.03 eV on average (3% of the mean size, and at most 0.05 eV), and the change in the work of separation by 0.02 eV on average (2% of the mean size, and at most 0.03 eV). Harder searches on other potentials found a form over 0.05 eV lower, in the bulk or at the boundary, in 1 of 20 random cases, and on the faces in 1 of 20. The wider cells were of NiAl, RuAl and TiN, the searches were in those, ZrN and TaN, and neither had a silicide or an antisite. Too few measurements could be compared to pass or fail our changes to cohesion in conducting compounds. r²SCAN had the right sign for 0 of 2 guests that mechanical tests find to strengthen NiAl's boundaries, or for 2 of 2 with the guest left where the cut finds it. No other compound was checked."], "members": [{"member": "Σ3 (112)[1-10] symmetric tilt boundary", "r²SCAN": -2.65, "PBEsol": -2.19, "RPBE": -2.46}, {"member": "Σ3 (111)[1-10] symmetric tilt boundary", "note": "So its faces are metastable, and the value of a guest that disturbs them is unsure by up to about 0.7 eV.", "r²SCAN": -2.61, "PBEsol": -2.12, "RPBE": -2.68}, {"member": "Σ7 (321)[-111] symmetric tilt boundary", "r²SCAN": -1.84, "PBEsol": -1.68, "RPBE": -1.75}, {"member": "Σ5 (210)[001] symmetric tilt boundary", "note": "In r²SCAN, on the faces, the cell without the guest is magnetic, which may be an artefact.", "r²SCAN": -2.05, "PBEsol": -1.85, "RPBE": -1.97}, {"member": "Σ9 (221)[1-10] symmetric tilt boundary", "r²SCAN": -2.19, "PBEsol": -1.9, "RPBE": -1.94}, {"member": "Σ5 (310)[001] symmetric tilt boundary", "note": "In r²SCAN, on the faces, the cell without the guest is magnetic, which may be an artefact.", "r²SCAN": -2.6, "PBEsol": -2.27, "RPBE": -2.4}], "agreement": {"margin": 0.05, "all methods": {"on_each_member's_sign": {"agree": 6, "disagree": 0}, "on_each_pair's_order": {"agree": 11, "disagree": 3, "too_close_to_tell": 1}}, "PBEsol against r²SCAN": {"on_each_member's_sign": {"agree": 6, "disagree": 0}, "on_each_pair's_order": {"agree": 11, "disagree": 0, "too_close_to_tell": 4}, "mean_difference": 0.322, "mean_absolute_difference_as_percent_of_the_mean_size": 13.8, "mean_absolute_difference_in_changes_between_members_as_percent_of_their_mean_size": 40.2}, "RPBE against r²SCAN": {"on_each_member's_sign": {"agree": 6, "disagree": 0}, "on_each_pair's_order": {"agree": 11, "disagree": 0, "too_close_to_tell": 4}, "mean_difference": 0.123, "mean_absolute_difference_as_percent_of_the_mean_size": 6.3, "mean_absolute_difference_in_changes_between_members_as_percent_of_their_mean_size": 33.6}}}]}